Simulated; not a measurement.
{"formula": "K2CoSiO4", "space_group": "Pca2_1", "property": "electric field gradients and quadrupole couplings", "method": {"name": "r²SCAN+U (U = 2.3 eV on Co)", "program": "dft", "known_error": "In our tests on 74 crystals, none a known magnet or with a U, 83 quadrupole couplings lay typically 10% from the measured ones, but small ones can be far off, and in four salts with nearly degenerate d orbitals Fe's Mössbauer splittings were mostly 1.6 to 3 times too large."}, "notes": ["The gradients are for atoms at rest. Vzz is the tensor's principal value of largest size. A coupling is the size of eQVzz/h, for the isotope's tabulated quadrupole moment Q (Stone, IAEA, INDC(NDS)-0833, 2021). A site's number counts its element's sites in the structure's order.", "The gradients are those of the magnetic state, whose order, uneven filling of the orbitals or slight distortion can give a site a gradient or an asymmetry that the structure's symmetry forbids. Where it makes a site's atoms differ, the largest is given. An NQR line leaves out the hyperfine field of that order, which would split it.", "The remaining notes are on the crystal's structure and ground state.", "In our tests on oxides, the gap in r²SCAN with a U missed measured ones by 0.5 eV on average, and was about as often too wide as too narrow.", "r²SCAN+U can choose the wrong magnetic order, or give one to a crystal that really has none."], "caution": "Some of these results are doubtful; see the notes after them.", "structure": {"cell": {"a": 10.876, "b": 5.418, "c": 15.719}, "sites": [["K", "4a", 0.0151, 0.0061, 0], ["K", "4a", 0.0161, 0.504, 0.3761], ["K", "4a", 0.2341, 0.0612, 0.6242], ["K", "4a", 0.2387, 0.5565, 0.756], ["Co", "4a", 0.0096, 0.0078, 0.2494], ["Co", "4a", 0.2408, 0.5425, 0.5023], ["Si", "4a", 0.0076, 0.5094, 0.1271], ["Si", "4a", 0.2345, 0.0372, 0.8732], ["O", "4a", 0.0118, 0.784, 0.6482], ["O", "4a", 0.0269, 0.3325, 0.7129], ["O", "4a", 0.0818, 0.4175, 0.5471], ["O", "4a", 0.1044, 0.9116, 0.8428], ["O", "4a", 0.1504, 0.5728, 0.1011], ["O", "4a", 0.1773, 0.0723, 0.2899], ["O", "4a", 0.2025, 0.8552, 0.4441], ["O", "4a", 0.2045, 0.3066, 0.9152]], "relaxed_in": "r²SCAN+U (U = 2.3 eV on Co)", "starting_structure": "a calculated one from the Materials Project"}, "values": {"sites": {"K1": {"Vzz_1e21_V_per_m2": -2.17, "asymmetry": 0.43, "isotope": "39K", "quadrupole_coupling_size_MHz": 3.17, "highest_NQR_line_MHz": 1.63}, "K2": {"Vzz_1e21_V_per_m2": -1.49, "asymmetry": 0.36, "isotope": "39K", "quadrupole_coupling_size_MHz": 2.17, "highest_NQR_line_MHz": 1.11}, "K3": {"Vzz_1e21_V_per_m2": 1.35, "asymmetry": 0.91, "isotope": "39K", "quadrupole_coupling_size_MHz": 1.97, "highest_NQR_line_MHz": 1.12}, "K4": {"Vzz_1e21_V_per_m2": 1.95, "asymmetry": 0.53, "isotope": "39K", "quadrupole_coupling_size_MHz": 2.84, "highest_NQR_line_MHz": 1.48}, "Co1": {"Vzz_1e21_V_per_m2": 2.18, "asymmetry": 0.23, "Vzz_axis": "at 54° to its shortest bond (to O)", "isotope": "59Co", "quadrupole_coupling_size_MHz": 22.1, "highest_NQR_line_MHz": 4.71}, "Co2": {"Vzz_1e21_V_per_m2": -1.71, "asymmetry": 0.35, "Vzz_axis": "at 75° to its shortest bond (to O)", "isotope": "59Co", "quadrupole_coupling_size_MHz": 17.3, "highest_NQR_line_MHz": 3.67}, "Si1": {"Vzz_1e21_V_per_m2": 0.46, "asymmetry": 0.22}, "Si2": {"Vzz_1e21_V_per_m2": 0.4, "asymmetry": 0.71}, "O1": {"Vzz_1e21_V_per_m2": 5.66, "asymmetry": 0.07, "isotope": "17O", "quadrupole_coupling_size_MHz": 3.5, "highest_NQR_line_MHz": 1.05}, "O2": {"Vzz_1e21_V_per_m2": 5.55, "asymmetry": 0.08, "isotope": "17O", "quadrupole_coupling_size_MHz": 3.44, "highest_NQR_line_MHz": 1.03}, "O3": {"Vzz_1e21_V_per_m2": 5.82, "asymmetry": 0.1, "isotope": "17O", "quadrupole_coupling_size_MHz": 3.61, "highest_NQR_line_MHz": 1.08}, "O4": {"Vzz_1e21_V_per_m2": 5.81, "asymmetry": 0.29, "isotope": "17O", "quadrupole_coupling_size_MHz": 3.59, "highest_NQR_line_MHz": 1.06}, "O5": {"Vzz_1e21_V_per_m2": 5.77, "asymmetry": 0.2, "isotope": "17O", "quadrupole_coupling_size_MHz": 3.57, "highest_NQR_line_MHz": 1.06}, "O6": {"Vzz_1e21_V_per_m2": 5.69, "asymmetry": 0.13, "isotope": "17O", "quadrupole_coupling_size_MHz": 3.52, "highest_NQR_line_MHz": 1.05}, "O7": {"Vzz_1e21_V_per_m2": 5.89, "asymmetry": 0.1, "isotope": "17O", "quadrupole_coupling_size_MHz": 3.65, "highest_NQR_line_MHz": 1.09}, "O8": {"Vzz_1e21_V_per_m2": 6.07, "asymmetry": 0.05, "isotope": "17O", "quadrupole_coupling_size_MHz": 3.76, "highest_NQR_line_MHz": 1.13}}}, "ground_state": {"method": "r²SCAN+U", "program": "dft", "energy_above_hull_meV_per_atom": 0, "magnetic_order": "antiferromagnetic", "kind_of_order_is_decided_in_this_method": false}, "notes_on_the_results": {"notes": ["By Löwdin's projections, Co1's d orbitals hold 7.25 electrons, and dxy + dx²−y² − (dxz + dyz)/2 − dz² is +0.02, with z along the axis of Vzz; Co2's d orbitals hold 7.25 electrons, and dxy + dx²−y² − (dxz + dyz)/2 − dz² is −0.07, with z along the axis of Vzz. These counts move charge from anions to cations, so they compare only between sites with like neighbours, and to about 0.03 electron. A positive imbalance makes Vzz more positive, but uneven p orbitals, which aren't counted, often outweigh it.", "Where the asymmetry is near 1, Vzz's sign and axis say little.", "The remaining notes are on the crystal's structure and ground state.", "The magnetic order is undecided, since the lowest states are too close to rank with confidence.", "The electrons with a U may settle in several states, and this is the lowest that a search found in this cell."]}, "run_times": {"this_property": ["r²SCAN+U single point with electric field gradients (64 atoms, 48 k-points, spin-polarised): 5.6 min on 16 vCPUs (AMD EPYC).", "r²SCAN+U single point (64 atoms, 48 k-points, spin-polarised): 6.2 min on 16 vCPUs (AMD EPYC).", "Together these used 3.2 vCPU-hours."]}}